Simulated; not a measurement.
{"formula": "Y3GaS6", "space_group": "Cmc2_1", "property": "shifts of the vibrations at Γ with pressure", "method": {"name": "harmonic modes at Γ, from force constants by perturbation theory in r²SCAN, in cells with 2% less and more volume, with the shape and atoms relaxed", "program": "The DFT code, with our own scripts for the modes and their slopes", "known_error": "In our tests on 14 insulators without moments, half of 62 measured slopes, all under 10 cm⁻¹ per GPa, were met within 0.4, and nine in ten within 1.1."}, "notes": ["A Grüneisen parameter is −d ln ν/d ln V, and a slope is that times the frequency over the bulk modulus, both at zero pressure and 0 K.", "In our tests, two codes' Grüneisen parameters differed by up to 0.15 for lines above 170 cm⁻¹, and mostly by up to 0.4 for those from 90 to 150, and none under 90 was compared. For a line near 90 cm⁻¹ that pressure softens fast, they were −5.9 and −4.4.", "Polar modes are taken at their transverse frequencies.", "The remaining notes are on the crystal's structure and ground state.", "The gap in r²SCAN is typically 20 to 30% too narrow, by our tests."], "values": {"highest_mode_slope_cm-1_per_GPa": 4.8, "highest_mode_gruneisen_parameter": 0.88, "least_gruneisen_parameter_of_modes_from_50_cm-1": 0.3, "modes": [{"frequency_cm-1": 83, "symmetry": "A2", "allowed_in": "Raman", "gruneisen_parameter": 0.7, "slope_cm-1_per_GPa": 0.8, "kinetic_energy_and_motion": "Y 46%, Ga 31%, S 24%"}, {"frequency_cm-1": 86, "symmetry": "A1", "allowed_in": "Raman and infrared", "gruneisen_parameter": 1.7, "slope_cm-1_per_GPa": 2.1, "kinetic_energy_and_motion": "Y 64%, S 33%"}, {"frequency_cm-1": 89, "symmetry": "B1", "allowed_in": "Raman and infrared", "gruneisen_parameter": 1.2, "slope_cm-1_per_GPa": 1.5, "kinetic_energy_and_motion": "Y 81%, S 18%"}, {"frequency_cm-1": 93, "symmetry": "B2", "allowed_in": "Raman and infrared", "gruneisen_parameter": 1.5, "slope_cm-1_per_GPa": 2.0, "kinetic_energy_and_motion": "Y 66%, S 22%"}, {"frequency_cm-1": 96, "symmetry": "A2", "allowed_in": "Raman", "gruneisen_parameter": 1.0, "slope_cm-1_per_GPa": 1.4, "kinetic_energy_and_motion": "Y 78%, S 21%"}, {"frequency_cm-1": 97, "symmetry": "B1", "allowed_in": "Raman and infrared", "gruneisen_parameter": 1.0, "slope_cm-1_per_GPa": 1.4, "kinetic_energy_and_motion": "Y 66%, S 17%, Ga 17%"}, {"frequency_cm-1": 100, "symmetry": "A1", "allowed_in": "Raman and infrared", "gruneisen_parameter": 0.3, "slope_cm-1_per_GPa": 0.4, "kinetic_energy_and_motion": "Ga 52%, S 25%, Y 23%"}, {"frequency_cm-1": 104, "symmetry": "A2", "allowed_in": "Raman", "gruneisen_parameter": 0.3, "slope_cm-1_per_GPa": 0.5, "kinetic_energy_and_motion": "Y 54%, Ga 25%, S 21%"}, {"frequency_cm-1": 109, "symmetry": "A1", "allowed_in": "Raman and infrared", "gruneisen_parameter": 1.1, "slope_cm-1_per_GPa": 1.7, "kinetic_energy_and_motion": "Y 79%, S 16%"}, {"frequency_cm-1": 114, "symmetry": "B2", "allowed_in": "Raman and infrared", "gruneisen_parameter": 0.8, "slope_cm-1_per_GPa": 1.3, "kinetic_energy_and_motion": "Ga 41%, Y 32%, S 27%"}, {"frequency_cm-1": 117, "symmetry": "B2", "allowed_in": "Raman and infrared", "gruneisen_parameter": 1.2, "slope_cm-1_per_GPa": 2.0, "kinetic_energy_and_motion": "Y 73%, S 15%"}, {"frequency_cm-1": 119, "symmetry": "B1", "allowed_in": "Raman and infrared", "gruneisen_parameter": 0.9, "slope_cm-1_per_GPa": 1.5, "kinetic_energy_and_motion": "Y 37%, Ga 35%, S 28%"}, {"frequency_cm-1": 124, "symmetry": "A2", "allowed_in": "Raman", "gruneisen_parameter": 1.3, "slope_cm-1_per_GPa": 2.3, "kinetic_energy_and_motion": "Y 75%, S 24%"}, {"frequency_cm-1": 125, "symmetry": "A1", "allowed_in": "Raman and infrared", "gruneisen_parameter": 1.3, "slope_cm-1_per_GPa": 2.3, "kinetic_energy_and_motion": "Y 36%, S 35%, Ga 29%"}, {"frequency_cm-1": 135, "symmetry": "B2", "allowed_in": "Raman and infrared", "gruneisen_parameter": 1.2, "slope_cm-1_per_GPa": 2.3, "kinetic_energy_and_motion": "Y 40%, Ga 38%, S 22%"}, {"frequency_cm-1": 136, "symmetry": "A2", "allowed_in": "Raman", "gruneisen_parameter": 2.5, "slope_cm-1_per_GPa": 5.0, "kinetic_energy_and_motion": "Y 74%, S 19%"}, {"frequency_cm-1": 143, "symmetry": "B2", "allowed_in": "Raman and infrared", "gruneisen_parameter": 0.8, "slope_cm-1_per_GPa": 1.7, "kinetic_energy_and_motion": "Y 77%, S 18%"}, {"frequency_cm-1": 166, "symmetry": "A1", "allowed_in": "Raman and infrared", "gruneisen_parameter": 1.9, "slope_cm-1_per_GPa": 4.6, "kinetic_energy_and_motion": "Y 66%, S 30%"}, {"frequency_cm-1": 170, "symmetry": "A1", "allowed_in": "Raman and infrared", "gruneisen_parameter": 1.28, "slope_cm-1_per_GPa": 3.2, "kinetic_energy_and_motion": "S 73%, Y 21%; stretches Y–S"}, {"frequency_cm-1": 177, "symmetry": "B1", "allowed_in": "Raman and infrared", "gruneisen_parameter": 1.71, "slope_cm-1_per_GPa": 4.4, "kinetic_energy_and_motion": "S 81%, Y 19%; stretches Y–S"}, {"frequency_cm-1": 177, "symmetry": "A2", "allowed_in": "Raman", "gruneisen_parameter": 2.07, "slope_cm-1_per_GPa": 5.3, "kinetic_energy_and_motion": "S 87%; stretches Y–S"}, {"frequency_cm-1": 178, "symmetry": "A1", "allowed_in": "Raman and infrared", "gruneisen_parameter": 1.48, "slope_cm-1_per_GPa": 3.8, "kinetic_energy_and_motion": "S 49%, Y 35%, Ga 15%"}, {"frequency_cm-1": 181, "symmetry": "B1", "allowed_in": "Raman and infrared", "gruneisen_parameter": 0.9, "slope_cm-1_per_GPa": 2.4, "kinetic_energy_and_motion": "S 53%, Y 46%"}, {"frequency_cm-1": 202, "symmetry": "A2", "allowed_in": "Raman", "gruneisen_parameter": 1.54, "slope_cm-1_per_GPa": 4.5, "kinetic_energy_and_motion": "S 85%, Y 15%; turns GaS₄ groups"}, {"frequency_cm-1": 204, "symmetry": "B2", "allowed_in": "Raman and infrared", "gruneisen_parameter": 1.31, "slope_cm-1_per_GPa": 3.9, "kinetic_energy_and_motion": "Y 78%, S 19%"}, {"frequency_cm-1": 206, "symmetry": "B1", "allowed_in": "Raman and infrared", "gruneisen_parameter": 1.76, "slope_cm-1_per_GPa": 5.3, "kinetic_energy_and_motion": "S 80%, Y 19%; stretches Y–S"}, {"frequency_cm-1": 209, "symmetry": "A1", "allowed_in": "Raman and infrared", "gruneisen_parameter": 1.71, "slope_cm-1_per_GPa": 5.2, "kinetic_energy_and_motion": "S 63%, Y 37%; stretches Y–S"}, {"frequency_cm-1": 216, "symmetry": "B1", "allowed_in": "Raman and infrared", "gruneisen_parameter": 1.69, "slope_cm-1_per_GPa": 5.3, "kinetic_energy_and_motion": "S 85%; stretches Y–S"}, {"frequency_cm-1": 220, "symmetry": "B2", "allowed_in": "Raman and infrared", "gruneisen_parameter": 1.97, "slope_cm-1_per_GPa": 6.3, "kinetic_energy_and_motion": "S 80%, Y 20%; stretches Y–S"}, {"frequency_cm-1": 222, "symmetry": "A2", "allowed_in": "Raman", "gruneisen_parameter": 1.75, "slope_cm-1_per_GPa": 5.6, "kinetic_energy_and_motion": "S 95%; stretches Y–S"}, {"frequency_cm-1": 225, "symmetry": "B1", "allowed_in": "Raman and infrared", "gruneisen_parameter": 1.63, "slope_cm-1_per_GPa": 5.3, "kinetic_energy_and_motion": "S 86%; stretches Y–S"}, {"frequency_cm-1": 227, "symmetry": "A1", "allowed_in": "Raman and infrared", "gruneisen_parameter": 1.21, "slope_cm-1_per_GPa": 4.0, "kinetic_energy_and_motion": "S 69%, Y 25%; stretches Y–S"}, {"frequency_cm-1": 229, "symmetry": "B1", "allowed_in": "Raman and infrared", "gruneisen_parameter": 1.35, "slope_cm-1_per_GPa": 4.5, "kinetic_energy_and_motion": "S 69%, Y 30%; stretches Y–S"}, {"frequency_cm-1": 229, "symmetry": "B2", "allowed_in": "Raman and infrared", "gruneisen_parameter": 1.65, "slope_cm-1_per_GPa": 5.5, "kinetic_energy_and_motion": "S 82%, Y 18%; stretches Y–S"}, {"frequency_cm-1": 230, "symmetry": "A2", "allowed_in": "Raman", "gruneisen_parameter": 1.41, "slope_cm-1_per_GPa": 4.7, "kinetic_energy_and_motion": "S 77%, Y 22%; stretches Y–S"}, {"frequency_cm-1": 233, "symmetry": "A2", "allowed_in": "Raman", "gruneisen_parameter": 1.18, "slope_cm-1_per_GPa": 4.0, "kinetic_energy_and_motion": "S 91%; stretches Y–S"}, {"frequency_cm-1": 234, "symmetry": "B2", "allowed_in": "Raman and infrared", "gruneisen_parameter": 1.45, "slope_cm-1_per_GPa": 5.0, "kinetic_energy_and_motion": "S 79%; stretches Y–S"}, {"frequency_cm-1": 236, "symmetry": "A1", "allowed_in": "Raman and infrared", "gruneisen_parameter": 1.42, "slope_cm-1_per_GPa": 4.9, "kinetic_energy_and_motion": "S 78%, Y 19%; stretches Y–S"}, {"frequency_cm-1": 244, "symmetry": "A1", "allowed_in": "Raman and infrared", "gruneisen_parameter": 1.35, "slope_cm-1_per_GPa": 4.8, "kinetic_energy_and_motion": "S 73%, Y 18%; stretches Y–S"}, {"frequency_cm-1": 249, "symmetry": "B2", "allowed_in": "Raman and infrared", "gruneisen_parameter": 1.29, "slope_cm-1_per_GPa": 4.7, "kinetic_energy_and_motion": "S 81%; stretches Y–S"}, {"frequency_cm-1": 252, "symmetry": "A2", "allowed_in": "Raman", "gruneisen_parameter": 1.51, "slope_cm-1_per_GPa": 5.5, "kinetic_energy_and_motion": "S 87%; bends GaS₄ groups"}, {"frequency_cm-1": 255, "symmetry": "A1", "allowed_in": "Raman and infrared", "gruneisen_parameter": 1.58, "slope_cm-1_per_GPa": 5.9, "kinetic_energy_and_motion": "S 82%; stretches Y–S"}, {"frequency_cm-1": 257, "symmetry": "B1", "allowed_in": "Raman and infrared", "gruneisen_parameter": 1.59, "slope_cm-1_per_GPa": 5.9, "kinetic_energy_and_motion": "S 79%; stretches Y–S"}, {"frequency_cm-1": 258, "symmetry": "B2", "allowed_in": "Raman and infrared", "gruneisen_parameter": 1.13, "slope_cm-1_per_GPa": 4.2, "kinetic_energy_and_motion": "S 88%; stretches Y–S"}, {"frequency_cm-1": 282, "symmetry": "B2", "allowed_in": "Raman and infrared", "gruneisen_parameter": 1.13, "slope_cm-1_per_GPa": 4.6, "kinetic_energy_and_motion": "S 84%; stretches Y–S"}, {"frequency_cm-1": 291, "symmetry": "B1", "allowed_in": "Raman and infrared", "gruneisen_parameter": 1.44, "slope_cm-1_per_GPa": 6.1, "kinetic_energy_and_motion": "S 85%; stretches Y–S"}, {"frequency_cm-1": 323, "symmetry": "B2", "allowed_in": "Raman and infrared", "gruneisen_parameter": 0.66, "slope_cm-1_per_GPa": 3.1, "kinetic_energy_and_motion": "S 83%, Ga 17%; stretches Ga–S antisymmetrically"}, {"frequency_cm-1": 323, "symmetry": "A1", "allowed_in": "Raman and infrared", "gruneisen_parameter": 1.01, "slope_cm-1_per_GPa": 4.7, "kinetic_energy_and_motion": "S 84%"}, {"frequency_cm-1": 331, "symmetry": "A1", "allowed_in": "Raman and infrared", "gruneisen_parameter": 1.01, "slope_cm-1_per_GPa": 4.9, "kinetic_energy_and_motion": "S 91%; stretches Ga–S"}, {"frequency_cm-1": 331, "symmetry": "B2", "allowed_in": "Raman and infrared", "gruneisen_parameter": 1.18, "slope_cm-1_per_GPa": 5.7, "kinetic_energy_and_motion": "S 90%; stretches Ga–S"}, {"frequency_cm-1": 331, "symmetry": "A2", "allowed_in": "Raman", "gruneisen_parameter": 1.19, "slope_cm-1_per_GPa": 5.7, "kinetic_energy_and_motion": "S 93%; stretches Y–S"}, {"frequency_cm-1": 337, "symmetry": "A1", "allowed_in": "Raman and infrared", "gruneisen_parameter": 1.01, "slope_cm-1_per_GPa": 5.0, "kinetic_energy_and_motion": "S 81%; stretches Ga–S antisymmetrically"}, {"frequency_cm-1": 343, "symmetry": "B1", "allowed_in": "Raman and infrared", "gruneisen_parameter": 0.94, "slope_cm-1_per_GPa": 4.7, "kinetic_energy_and_motion": "S 81%, Ga 16%; stretches Ga–S antisymmetrically"}, {"frequency_cm-1": 345, "symmetry": "B2", "allowed_in": "Raman and infrared", "gruneisen_parameter": 1.11, "slope_cm-1_per_GPa": 5.5, "kinetic_energy_and_motion": "S 95%; stretches Y–S"}, {"frequency_cm-1": 348, "symmetry": "A2", "allowed_in": "Raman", "gruneisen_parameter": 0.84, "slope_cm-1_per_GPa": 4.2, "kinetic_energy_and_motion": "S 77%, Ga 21%; stretches Ga–S antisymmetrically"}, {"frequency_cm-1": 367, "symmetry": "A1", "allowed_in": "Raman and infrared", "gruneisen_parameter": 0.96, "slope_cm-1_per_GPa": 5.1, "kinetic_energy_and_motion": "S 81%, Ga 18%; stretches Ga–S"}, {"frequency_cm-1": 374, "symmetry": "B2", "allowed_in": "Raman and infrared", "gruneisen_parameter": 0.88, "slope_cm-1_per_GPa": 4.8, "kinetic_energy_and_motion": "S 81%, Ga 18%; stretches Ga–S"}], "bulk_modulus_GPa": 69, "percent_change_of_axes_for_1_percent_of_volume": {"a": 0.29, "b": 0.42, "c": 0.29}}, "structure": {"cell": {"a": 10.694, "b": 13.287, "c": 6.451}, "sites": [["Y", "4a", 0, 0.0984, 0], ["Y", "8b", 0.185, 0.4002, 0.0875], ["Ga", "4a", 0, 0.2996, 0.6251], ["S", "4a", 0, 0.2832, 0.2758], ["S", "4a", 0, 0.459, 0.7691], ["S", "8b", 0.1626, 0.03, 0.2928], ["S", "8b", 0.1647, 0.2331, 0.8025]], "relaxed_in": "r²SCAN", "starting_structure": "a calculated one from the Materials Project"}, "ground_state": {"method": "r²SCAN", "program": "dft", "energy_above_hull_meV_per_atom": 0, "magnetic_order": "none"}, "notes_on_the_results": {"notes": ["A separate calculation of its harmonic spectrum, by frozen waves, found no imaginary mode at its own wavevectors."]}, "run_times": {"this_property": ["r²SCAN relaxation in a fixed cell, 6 runs (20 atoms, 90 k-points): from 26 s (3 steps) to 42 s (5 steps) on 16 vCPUs (AMD EPYC), summing to 3.4 min.", "r²SCAN DFPT Γ-point phonons with their ground state, 3 runs (20 atoms, 48 k-points): 69 to 84 s each on 16 vCPUs (AMD EPYC), summing to 3.9 min.", "Together these used 1.9 vCPU-hours."]}}